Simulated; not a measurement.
{"material": "amorphous SiO₂/largely crystalline HfO₂ with an oxide layer of 50% Sr and 50% Y", "family": "dipole layers between amorphous silica and largely crystalline hafnia", "design": {"dopant": "Sr", "codopant": "Y", "share": 50}, "added_cations_1e14_per_cm2": {"Sr": 3.63, "Y": 3.63}, "method": "Learned potentials made this structure. NEP89 quenched the two films, and PET-MAD relaxed them, and then, with every mass set to 25 u, melted the middle of the stack at 5000 K, held it at 3200 K for 4.5 ps, cooled it to 1400 K in 9 ps and then to 100 K, and relaxed it. r²SCAN at 500 eV (PAW, Γ point, dipole correction) then relaxed it for up to 12 steps, towards 0.12 eV/Å. Atoms tagged 0 stayed where the potentials put them, and those tagged 2 moved as one body. The undoped stacks' and crystalline oxides' values were calculated beforehand in the DFT code, with the same PAW files. A threshold shift is the vacuum step of a blank, which is the same stack with a layer of HfO₂, less this stack's.", "check_against_measurements": "This method missed its check: for six elements, differences between mean shifts were 0.32 V off, where 0.25 was allowed and predicting no change gives 0.44. That supports a large change's direction, and not its size. The other quantities are unchecked. Measured with Sr alone, in other stacks: the most negative of five caps of unknown dose (Kirsch et al., Applied Physics Letters, 2008), whose shifts were 0.25 to 0.6 V in size (Sivasubramani et al., VLSI Symposium 2007). Measured with Y alone, in other stacks: −0.14 V for 0.1 nm of its oxide, and −0.22 V for 0.7 nm (Zheng et al., IEEE Transactions on Electron Devices, 2022).", "limits": "There is no silicon channel, gate metal or fixed charge, and the layer was put at the interface by hand. The potentials have no explicit long-range electrostatics. PET-MAD's energies favour large dipoles more than r²SCAN's do, so it probably exaggerates differences between layers. The slab's free faces can set its gap. The melt's height is fixed by an assumed volume for each oxide, which the added thickness mostly repeats.", "note": "This is one small glass. Its step scatters from glass to glass by 0.6 to 1.2 V, depending on the layer, so only the mean of many is a prediction. A state's shares are as the DFT code divides it among the atoms, and another division would give other shares.", "zero_of_the_shifts": "The blank only adds HfO₂ to HfO₂, which should shift nothing, yet its vacuum step lies 0.26 ± 0.05 V from that of the stack with no layer, for an unknown cause. So the zero of these shifts is unsure by about that much, and those from the blank were mostly more negative than the measured ones.", "threshold_shift_of_all_cells_V": {"mean": -0.611, "standard_error": 0.078, "cells": 128, "mean_from_the_stack_with_no_layer": -0.346}, "r2SCAN": {"vacuum_step_hafnia_less_silica_eV": -0.915, "slab_gap_eV": 4.135, "highest_filled_state_shares": {"Si": 0.05, "O": 0.94, "Hf": 0.0, "Sr": 0.0, "Y": 0.0}, "lowest_empty_state_shares": {"Si": 0.0, "O": 0.39, "Hf": 0.6, "Sr": 0.0, "Y": 0.0}, "threshold_shift_V": -0.779, "largest_force_left_eV_per_angstrom": 0.026, "dopants": {"Sr": {"effective_coordination_number": 4.82, "oxygen_bond_angstrom": 2.531, "share_of_its_oxygens_on_Si": 0.58, "share_of_its_oxygens_on_Hf": 0.58}, "Y": {"effective_coordination_number": 5.13, "oxygen_bond_angstrom": 2.237, "share_of_its_oxygens_on_Si": 0.32, "share_of_its_oxygens_on_Hf": 0.68}}, "Si_O_Si_bridges": 40, "oxygens_on_one_Si": 16, "O_O_bonds": 0}, "structure_from_the_learned_potentials": {"cell_angstrom": [10.5, 10.5, 29.0], "elements": "Si O O O O O Si O O O O O Si Si O Si O O O Si O O O Si O Si Si Si O O Si Si O Si Si Si O O O Si Si O Si O O Si O O O O O Si O Si O O O O Si O Si O Si O O O O O O O O O O O O O O O Hf Hf O O O O O Hf Hf Hf Hf O O O O O O O Hf O Hf Hf O Hf O Hf Hf O O O O O Hf O O O O O O Hf O O O Hf O O Hf Hf O Hf O O Hf O Hf Hf O Hf O O O O O O Hf Hf Sr O O Sr Y Sr O Sr O Y O Y O O O Y O O", "tags": "110111110011111110000100100001110110001000001000001010101010001011100111111222121221212111212211212222212221112112122112121111122212212211122211111111111111111111", "positions_angstrom": [[0.202, 0.661, 11.317], [0.245, 4.117, 11.926], [5.498, 1.942, 7.693], [8.389, 7.414, 11.346], [7.801, 2.07, 16.191], [3.688, 6.896, 10.296], [2.436, 6.464, 9.365], [7.794, 1.279, 13.122], [8.62, 5.064, 6.594], [3.021, 6.167, 7.9], [4.0, 9.79, 10.52], [6.127, 5.881, 10.697], [5.548, 9.341, 10.636], [3.468, 2.825, 12.925], [2.386, 3.144, 14.075], [1.719, 2.914, 15.537], [5.544, 8.177, 11.776], [2.45, 4.68, 5.691], [6.457, 4.384, 7.922], [3.416, 8.642, 6.155], [3.221, 0.674, 7.333], [8.238, 5.844, 9.165], [1.993, 8.897, 6.951], [6.089, 3.212, 6.871], [9.072, 3.721, 13.995], [8.752, 9.887, 7.216], [2.376, 6.126, 6.385], [6.188, 8.374, 7.706], [5.011, 3.895, 5.868], [3.835, 1.708, 9.818], [1.678, 4.776, 11.52], [3.175, 0.62, 10.874], [9.232, 0.253, 5.916], [7.75, 6.068, 10.723], [9.472, 4.703, 12.762], [0.744, 7.982, 7.477], [3.233, 3.182, 7.686], [9.786, 8.64, 7.388], [1.185, 7.576, 9.076], [7.53, 5.58, 7.71], [8.826, 3.444, 6.495], [0.48, 1.343, 7.534], [0.002, 1.269, 5.974], [3.533, 9.895, 5.124], [1.667, 5.151, 9.921], [3.462, 3.5, 6.087], [7.404, 2.807, 6.024], [4.726, 8.61, 7.088], [8.807, 0.345, 8.535], [3.287, 2.171, 5.18], [1.439, 4.403, 16.168], [3.953, 1.818, 8.235], [1.638, 0.255, 10.622], [2.821, 0.724, 5.727], [1.74, 6.207, 12.245], [9.991, 2.781, 5.567], [3.422, 1.26, 12.338], [9.069, 2.975, 8.037], [4.887, 6.666, 11.448], [6.768, 6.92, 7.288], [9.789, 1.638, 8.594], [0.836, 6.633, 6.547], [6.214, 6.84, 16.378], [7.237, 9.408, 7.042], [6.504, 0.019, 11.143], [2.912, 3.738, 11.689], [0.424, 1.148, 12.828], [3.229, 7.18, 5.474], [1.272, 0.677, 5.213], [8.232, 4.751, 11.647], [0.437, 1.88, 15.384], [6.095, 8.64, 9.28], [1.455, 3.244, 19.004], [6.584, 3.597, 18.156], [4.042, 3.595, 18.11], [10.076, 5.396, 23.827], [2.019, 5.402, 23.866], [7.587, 3.654, 22.058], [8.957, 1.761, 14.645], [0.871, 0.146, 23.446], [1.74, 9.241, 15.945], [10.114, 3.645, 21.869], [2.02, 8.895, 23.866], [9.768, 6.156, 13.41], [4.821, 5.408, 23.808], [10.195, 10.472, 19.679], [3.452, 8.9, 22.331], [10.236, 3.826, 19.694], [7.557, 5.362, 18.534], [1.302, 0.566, 18.706], [4.822, 1.907, 23.809], [9.36, 10.157, 14.567], [10.113, 7.148, 21.87], [4.862, 7.152, 21.849], [9.225, 1.913, 19.965], [6.376, 1.855, 19.925], [8.704, 5.403, 22.354], [8.984, 10.471, 18.092], [8.704, 1.904, 22.353], [0.872, 7.148, 23.448], [7.589, 7.155, 22.058], [6.112, 0.156, 23.441], [4.821, 8.905, 23.805], [7.518, 8.954, 18.096], [0.873, 3.647, 23.448], [2.333, 0.148, 22.048], [4.861, 3.651, 21.853], [7.303, 5.583, 16.332], [6.19, 5.386, 20.01], [3.74, 8.917, 20.218], [6.114, 3.654, 23.441], [6.524, 0.244, 18.029], [6.21, 8.799, 19.639], [7.261, 5.405, 23.871], [3.938, 0.186, 18.169], [2.336, 3.651, 22.051], [10.076, 8.904, 23.825], [0.828, 10.22, 14.489], [2.813, 2.07, 16.361], [2.023, 1.897, 23.866], [9.096, 3.915, 18.072], [6.114, 7.155, 23.438], [3.794, 1.904, 20.2], [6.083, 6.863, 18.047], [5.194, 0.102, 19.714], [4.785, 7.137, 19.7], [6.918, 8.31, 16.217], [3.453, 1.9, 22.334], [7.264, 1.907, 23.876], [7.586, 0.157, 22.059], [5.205, 3.591, 19.774], [7.261, 8.907, 23.872], [3.452, 5.403, 22.333], [7.751, 1.848, 18.26], [2.333, 7.15, 22.046], [8.704, 8.906, 22.352], [8.845, 8.925, 20.232], [4.436, 6.036, 12.792], [1.24, 8.785, 13.244], [4.86, 0.154, 21.852], [10.081, 1.897, 23.822], [10.112, 0.144, 21.867], [10.018, 7.202, 19.774], [2.795, 1.867, 18.367], [6.53, 2.565, 11.618], [0.76, 8.665, 19.367], [4.974, 3.051, 13.395], [2.965, 7.043, 14.254], [2.51, 5.164, 18.218], [9.654, 5.393, 15.85], [3.662, 5.363, 20.196], [5.514, 3.715, 15.791], [9.755, 9.82, 11.386], [2.428, 9.119, 18.029], [0.68, 5.682, 19.226], [0.137, 7.639, 11.839], [3.394, 7.151, 18.194], [4.885, 6.346, 15.668], [8.856, 5.394, 20.247], [7.964, 9.711, 12.602], [8.774, 7.138, 18.173], [10.132, 1.746, 10.18]]}, "structure_after_r2SCAN": {"cell_angstrom": [10.5, 10.5, 29.0], "elements": "Si O O O O O Si O O O O O Si Si O Si O O O Si O O O Si O Si Si Si O O Si Si O Si Si Si O O O Si Si O Si O O Si O O O O O Si O Si O O O O Si O Si O Si O O O O O O O O O O O O O O O Hf Hf O O O O O Hf Hf Hf Hf O O O O O O O Hf O Hf Hf O Hf O Hf Hf O O O O O Hf O O O O O O Hf O O O Hf O O Hf Hf O Hf O O Hf O Hf Hf O Hf O O O O O O Hf Hf Sr O O Sr Y Sr O Sr O Y O Y O O O Y O O", "tags": "110111110011111110000100100001110110001000001000001010101010001011100111111222121221212111212211212222212221112112122112121111122212212211122211111111111111111111", "positions_angstrom": [[0.141, 0.606, 11.227], [0.171, 4.069, 11.817], [5.498, 1.942, 7.693], [8.304, 7.416, 11.32], [7.589, 1.915, 15.969], [3.644, 6.883, 10.268], [2.397, 6.442, 9.348], [7.744, 1.253, 12.919], [8.62, 5.064, 6.594], [3.021, 6.167, 7.9], [3.889, 9.705, 10.429], [6.077, 5.888, 10.636], [5.444, 9.306, 10.589], [3.348, 2.746, 12.776], [2.246, 3.109, 13.895], [1.56, 2.809, 15.334], [5.468, 8.161, 11.75], [2.45, 4.68, 5.691], [6.457, 4.384, 7.922], [3.416, 8.642, 6.155], [3.221, 0.674, 7.333], [8.238, 5.847, 9.157], [1.993, 8.897, 6.951], [6.089, 3.212, 6.871], [9.015, 3.663, 13.898], [8.752, 9.887, 7.216], [2.376, 6.126, 6.385], [6.188, 8.374, 7.706], [5.011, 3.895, 5.868], [3.83, 1.654, 9.808], [1.601, 4.718, 11.4], [3.086, 0.547, 10.79], [9.232, 0.253, 5.916], [7.693, 6.063, 10.694], [9.422, 4.657, 12.682], [0.744, 7.982, 7.477], [3.233, 3.182, 7.686], [9.786, 8.64, 7.388], [1.161, 7.57, 9.071], [7.53, 5.58, 7.71], [8.826, 3.444, 6.495], [0.48, 1.343, 7.534], [0.002, 1.269, 5.974], [3.533, 9.895, 5.124], [1.606, 5.109, 9.807], [3.462, 3.5, 6.087], [7.404, 2.807, 6.024], [4.726, 8.61, 7.088], [8.807, 0.345, 8.535], [3.287, 2.171, 5.18], [1.247, 4.27, 15.987], [3.953, 1.818, 8.235], [1.555, 0.215, 10.476], [2.821, 0.724, 5.727], [1.674, 6.158, 12.107], [9.991, 2.781, 5.567], [3.268, 1.161, 12.269], [9.069, 2.975, 8.037], [4.834, 6.641, 11.409], [6.768, 6.92, 7.288], [9.789, 1.638, 8.594], [0.836, 6.633, 6.547], [6.023, 6.678, 16.143], [7.237, 9.408, 7.042], [6.36, 0.016, 11.068], [2.824, 3.661, 11.53], [0.358, 1.075, 12.736], [3.229, 7.18, 5.474], [1.272, 0.677, 5.213], [8.164, 4.74, 11.594], [0.292, 1.757, 15.231], [6.072, 8.597, 9.277], [1.264, 3.092, 18.785], [6.382, 3.425, 17.924], [3.839, 3.432, 17.856], [9.84, 5.222, 23.554], [1.783, 5.228, 23.593], [7.351, 3.48, 21.785], [8.822, 1.69, 14.486], [0.635, -0.027, 23.174], [1.564, 9.061, 15.771], [9.877, 3.472, 21.596], [1.784, 8.722, 23.593], [9.74, 6.109, 13.311], [4.584, 5.234, 23.535], [9.975, 10.304, 19.407], [3.215, 8.727, 22.059], [10.026, 3.662, 19.417], [7.347, 5.183, 18.28], [1.078, 0.411, 18.439], [4.586, 1.734, 23.537], [9.223, 10.061, 14.374], [9.877, 6.974, 21.597], [4.626, 6.979, 21.576], [9.005, 1.747, 19.691], [6.158, 1.682, 19.675], [8.468, 5.23, 22.081], [8.781, 10.293, 17.819], [8.467, 1.73, 22.081], [0.635, 6.975, 23.176], [7.353, 6.982, 21.786], [5.876, -0.018, 23.168], [4.584, 8.732, 23.533], [7.308, 8.773, 17.872], [0.636, 3.474, 23.176], [2.097, -0.026, 21.775], [4.624, 3.477, 21.58], [7.101, 5.414, 16.087], [5.974, 5.222, 19.751], [3.509, 8.754, 19.946], [5.877, 3.481, 23.168], [6.318, 0.056, 17.787], [5.983, 8.631, 19.406], [7.024, 5.232, 23.598], [3.729, 0.032, 17.906], [2.099, 3.477, 21.778], [9.84, 8.73, 23.553], [0.692, 10.143, 14.367], [2.668, 1.93, 16.104], [1.786, 1.724, 23.593], [8.894, 3.745, 17.803], [5.877, 6.982, 23.165], [3.57, 1.734, 19.934], [5.927, 6.73, 17.814], [4.977, -0.064, 19.454], [4.582, 6.968, 19.438], [6.72, 8.144, 15.96], [3.216, 1.727, 22.061], [7.027, 1.733, 23.603], [7.349, -0.016, 21.787], [4.985, 3.426, 19.518], [7.024, 8.733, 23.599], [3.215, 5.229, 22.061], [7.536, 1.667, 18.024], [2.096, 6.977, 21.774], [8.467, 8.733, 22.079], [8.6, 8.744, 19.933], [4.376, 5.974, 12.727], [1.176, 8.773, 13.065], [4.624, -0.02, 21.58], [9.844, 1.724, 23.549], [9.875, -0.03, 21.594], [9.802, 7.034, 19.503], [2.579, 1.703, 18.114], [6.453, 2.55, 11.472], [0.546, 8.511, 19.164], [4.86, 2.958, 13.221], [2.836, 7.034, 14.132], [2.314, 5.007, 17.962], [9.513, 5.399, 15.744], [3.44, 5.194, 19.933], [5.306, 3.57, 15.593], [9.682, 9.781, 11.239], [2.238, 8.948, 17.857], [0.428, 5.526, 18.864], [0.074, 7.612, 11.707], [3.21, 6.989, 17.938], [4.659, 6.171, 15.519], [8.639, 5.231, 19.976], [7.87, 9.653, 12.457], [8.602, 6.963, 17.872], [10.093, 1.767, 10.172]]}, "run_times": ["melt and quench of 2 cells with the learned potential PET-MAD, 64 runs (162 atoms): 1,998 to 7,492 s each on 4 vCPUs (AMD EPYC, Intel Xeon).", "r²SCAN relaxation, 128 runs (162 atoms): 122 to 1,138 s each on 16 vCPUs (AMD EPYC, Intel Xeon).", "HSE06 single point, 4 runs (162 atoms): 464 to 1,174 s each on 16 vCPUs (AMD EPYC, Intel Xeon)."]}